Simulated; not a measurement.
{"formula": "C9H13N5O5", "space_group": "P2_1", "property": "electric field gradients and quadrupole couplings", "method": {"name": "r²SCAN+rVV10", "program": "dft", "known_error": "In our tests on 74 crystals, 83 quadrupole couplings of various elements lay typically 10% from the measured ones, and within 25% four times in five, though small ones can be far off."}, "notes": ["The gradients are for atoms at rest. Vzz is the tensor's principal value of largest size. A coupling is the size of eQVzz/h, for the isotope's tabulated quadrupole moment Q (Stone, IAEA, INDC(NDS)-0833, 2021). A site's number counts its element's sites in the structure's order.", "Our tests had no ²H, and no ¹⁴N in a molecule. Where water or a CH₃, NH₃ or NH₄ group turns, a measured coupling is an average, and can be far smaller.", "The remaining notes are on the crystal's structure and ground state.", "The gap in r²SCAN+rVV10 is typically 20 to 30% too narrow, by our tests."], "caution": "Some of these results are doubtful; see the notes after them.", "structure": {"cell": {"a": 8.368, "b": 6.449, "c": 11.079, "beta": 112.1}, "sites": [["C", "2a", 0.0948, 0.0103, 0.344], ["C", "2a", 0.1055, 0.5, 0.5416], ["C", "2a", 0.1848, 0.0819, 0.8792], ["C", "2a", 0.2082, 0.6047, 0.7677], ["C", "2a", 0.2322, 0.9583, 0.0039], ["C", "2a", 0.278, 0.5553, 0.5466], ["C", "2a", 0.2912, 0.7357, 0.9891], ["C", "2a", 0.3186, 0.6138, 0.1126], ["C", "2a", 0.4029, 0.6315, 0.6687], ["H", "2a", 0.0157, 0.4332, 0.0235], ["H", "2a", 0.0544, 0.5926, 0.8746], ["H", "2a", 0.1061, 0.8896, 0.2788], ["H", "2a", 0.0709, 0.0189, 0.8016], ["H", "2a", 0.1303, 0.1609, 0.3167], ["H", "2a", 0.1783, 0.9739, 0.4435], ["H", "2a", 0.1578, 0.2406, 0.8989], ["H", "2a", 0.2902, 0.0827, 0.8436], ["H", "2a", 0.3406, 0.0303, 0.0814], ["H", "2a", 0.3615, 0.2634, 0.2426], ["H", "2a", 0.4151, 0.7468, 0.9779], ["H", "2a", 0.4204, 0.1819, 0.407], ["H", "2a", 0.4335, 0.6386, 0.305], ["O", "2a", -0.0122, 0.4396, 0.4445], ["O", "2a", 0.0944, 0.9505, 0.0498], ["O", "2a", 0.2386, 0.4541, 0.1145], ["O", "2a", 0.4339, 0.6978, 0.2142], ["O", "2a", 0.4435, 0.6059, 0.4311], ["N", "2a", 0.081, 0.5251, 0.6595], ["N", "2a", 0.1719, 0.6331, 0.8744], ["N", "2a", 0.2959, 0.5491, 0.4329], ["N", "2a", 0.3646, 0.6539, 0.7742], ["N", "2a", 0.441, 0.1844, 0.3226]], "relaxed_in": "r²SCAN+rVV10", "starting_structure": "a measured one from the Crystallography Open Database"}, "values": {"sites": {"C1": {"Vzz_1e21_V_per_m2": 3.86, "asymmetry": 0.18}, "C2": {"Vzz_1e21_V_per_m2": 3.1, "asymmetry": 0.87}, "C3": {"Vzz_1e21_V_per_m2": 0.78, "asymmetry": 0.4}, "C4": {"Vzz_1e21_V_per_m2": 2.18, "asymmetry": 0.8}, "C5": {"Vzz_1e21_V_per_m2": 3.54, "asymmetry": 0.63}, "C6": {"Vzz_1e21_V_per_m2": -0.43, "asymmetry": 0.79}, "C7": {"Vzz_1e21_V_per_m2": 3.1, "asymmetry": 0.44}, "C8": {"Vzz_1e21_V_per_m2": 3.99, "asymmetry": 0.57}, "C9": {"Vzz_1e21_V_per_m2": 3.3, "asymmetry": 0.21}, "H1": {"Vzz_1e21_V_per_m2": 3.49, "asymmetry": 0.16, "isotope": "2H", "quadrupole_coupling_size_MHz": 0.241, "highest_NQR_line_MHz": 0.19}, "H2": {"Vzz_1e21_V_per_m2": 3.16, "asymmetry": 0.2, "isotope": "2H", "quadrupole_coupling_size_MHz": 0.218, "highest_NQR_line_MHz": 0.175}, "H3": {"Vzz_1e21_V_per_m2": 2.7, "asymmetry": 0.08, "isotope": "2H", "quadrupole_coupling_size_MHz": 0.187, "highest_NQR_line_MHz": 0.144}, "H4": {"Vzz_1e21_V_per_m2": 2.71, "asymmetry": 0.04, "isotope": "2H", "quadrupole_coupling_size_MHz": 0.187, "highest_NQR_line_MHz": 0.142}, "H5": {"Vzz_1e21_V_per_m2": 2.7, "asymmetry": 0.09, "isotope": "2H", "quadrupole_coupling_size_MHz": 0.186, "highest_NQR_line_MHz": 0.144}, "H6": {"Vzz_1e21_V_per_m2": 2.76, "asymmetry": 0.06, "isotope": "2H", "quadrupole_coupling_size_MHz": 0.191, "highest_NQR_line_MHz": 0.146}, "H7": {"Vzz_1e21_V_per_m2": 2.85, "asymmetry": 0.03, "isotope": "2H", "quadrupole_coupling_size_MHz": 0.197, "highest_NQR_line_MHz": 0.149}, "H8": {"Vzz_1e21_V_per_m2": 2.77, "asymmetry": 0.03, "isotope": "2H", "quadrupole_coupling_size_MHz": 0.191, "highest_NQR_line_MHz": 0.145}, "H9": {"Vzz_1e21_V_per_m2": 2.63, "asymmetry": 0.06, "isotope": "2H", "quadrupole_coupling_size_MHz": 0.182, "highest_NQR_line_MHz": 0.139}, "H10": {"Vzz_1e21_V_per_m2": 3.04, "asymmetry": 0.15, "isotope": "2H", "quadrupole_coupling_size_MHz": 0.21, "highest_NQR_line_MHz": 0.165}, "H11": {"Vzz_1e21_V_per_m2": 2.62, "asymmetry": 0.04, "isotope": "2H", "quadrupole_coupling_size_MHz": 0.181, "highest_NQR_line_MHz": 0.137}, "H12": {"Vzz_1e21_V_per_m2": 3.28, "asymmetry": 0.14, "isotope": "2H", "quadrupole_coupling_size_MHz": 0.227, "highest_NQR_line_MHz": 0.178}, "H13": {"Vzz_1e21_V_per_m2": 1.02, "asymmetry": 0.3, "isotope": "2H", "quadrupole_coupling_size_MHz": 0.07, "highest_NQR_line_MHz": 0.058}, "O1": {"Vzz_1e21_V_per_m2": -15.1, "asymmetry": 0.14, "isotope": "17O", "quadrupole_coupling_size_MHz": 9.34, "highest_NQR_line_MHz": 2.79}, "O2": {"Vzz_1e21_V_per_m2": -15.8, "asymmetry": 0.97, "isotope": "17O", "quadrupole_coupling_size_MHz": 9.79, "highest_NQR_line_MHz": 2.6}, "O3": {"Vzz_1e21_V_per_m2": -13.8, "asymmetry": 0.29, "isotope": "17O", "quadrupole_coupling_size_MHz": 8.56, "highest_NQR_line_MHz": 2.53}, "O4": {"Vzz_1e21_V_per_m2": 11.7, "asymmetry": 0.36, "isotope": "17O", "quadrupole_coupling_size_MHz": 7.23, "highest_NQR_line_MHz": 2.12}, "O5": {"Vzz_1e21_V_per_m2": 18.2, "asymmetry": 0.88, "isotope": "17O", "quadrupole_coupling_size_MHz": 11.3, "highest_NQR_line_MHz": 3.04}, "N1": {"Vzz_1e21_V_per_m2": -7.86, "asymmetry": 0.14, "Vzz_axis": "at 86° to its shortest bond (to C)", "isotope": "14N", "quadrupole_coupling_size_MHz": 3.88, "highest_NQR_line_MHz": 3.05}, "N2": {"Vzz_1e21_V_per_m2": -7.96, "asymmetry": 0.35, "Vzz_axis": "at 89° to the line to its nearest atom, an H", "isotope": "14N", "quadrupole_coupling_size_MHz": 3.94, "highest_NQR_line_MHz": 3.29}, "N3": {"Vzz_1e21_V_per_m2": -13.3, "asymmetry": 0.17, "Vzz_axis": "at 71° to its shortest bond (to O)", "isotope": "14N", "quadrupole_coupling_size_MHz": 6.59, "highest_NQR_line_MHz": 5.21}, "N4": {"Vzz_1e21_V_per_m2": -6.43, "asymmetry": 0.9, "Vzz_axis": "at 61° to its shortest bond (to C)", "isotope": "14N", "quadrupole_coupling_size_MHz": 3.18, "highest_NQR_line_MHz": 3.1}, "N5": {"Vzz_1e21_V_per_m2": -4.62, "asymmetry": 0.61, "Vzz_axis": "at 85° to the line to its nearest atom, an H", "isotope": "14N", "quadrupole_coupling_size_MHz": 2.28, "highest_NQR_line_MHz": 2.06}}}, "ground_state": {"method": "r²SCAN+rVV10", "program": "dft", "energy_above_hull_meV_per_atom": 229, "magnetic_order": "none"}, "notes_on_the_results": {"notes": ["By Löwdin's projections, N1's p orbital along the axis of Vzz holds 1.54 electrons, and the two across it 1.19 each on average; N2's p orbital along the axis of Vzz holds 1.60 electrons, and the two across it 1.23 each on average; N3's p orbital along the axis of Vzz holds 1.56 electrons, and the two across it 0.98 each on average. These counts move charge from anions to cations, so they compare only between sites with like neighbours, and to about 0.03 electron. In our tests such counts followed large changes of a gradient, but not always those of about 10%.", "Where the asymmetry is near 1, Vzz's sign and axis say little."]}, "run_times": {"this_property": ["r²SCAN+rVV10 single point with electric field gradients (64 atoms, 72 k-points): 25 s on 16 vCPUs (AMD EPYC).", "r²SCAN+rVV10 single point (64 atoms, 72 k-points): 25 s on 16 vCPUs (AMD EPYC).", "Together these used 13 vCPU-minutes."]}}